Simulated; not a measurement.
{"formula": "ZrRhPtZn", "space_group": "I-4m2", "property": "plasma frequency and Fermi velocity", "method": {"name": "r²SCAN", "program": "The DFT code and BoltzTraP2 26.3.1", "known_error": "In our tests on 28 metals, its plasma frequencies missed the measured ones by 13% in the median and were mostly too high, most of all in the magnets Fe and FeSn, at 1.7 and 2.6 times the measured."}, "notes": ["BoltzTraP2 interpolated the bands from 301 irreducible k-points. The sums over the Fermi surface are at 300 K, without spin–orbit coupling. The plasma frequency is Drude's, unscreened. All electrons are taken to have one mean free path λ, which isn't calculated. Correlations that make electrons heavier are left out."], "values": {"plasma_frequency_eV": 5.1, "rms_fermi_velocity_1e5_m_per_s": 7.47, "resistivity_times_mean_free_path_1e-16_ohm_m2": 14.3, "lowest_plasma_frequency_eV": 2.89, "highest_plasma_frequency_eV": 7.83, "resistivity_times_mean_free_path_along_best_axis_1e-16_ohm_m2": 6.07, "resistivity_times_mean_free_path_along_worst_axis_1e-16_ohm_m2": 44.9}, "structure": {"cell": {"a": 4.157, "c": 7.306}, "sites": [["Zr", "2a", 0, 0, 0], ["Rh", "2c", 0, 0.5, 0.25], ["Pt", "2d", 0, 0.5, 0.75], ["Zn", "2b", 0, 0, 0.5]], "relaxed_in": "r²SCAN", "starting_structure": "a calculated one from the Alexandria database"}, "ground_state": {"method": "r²SCAN", "program": "dft", "energy_above_hull_meV_per_atom": 4, "magnetic_order": "none"}, "notes_on_the_results": {"notes": ["The plasma frequency is 2.89 eV in the ab plane and 7.83 along c, with a root mean square of 5.10. On their own k-mesh, these sums have 0.28 states per eV and atom at the Fermi level.", "The resistivity times λ is 44.9 × 10⁻¹⁶ Ω m² in the ab plane and 6.07 along c, with a harmonic mean of 14.3."]}, "run_times": {"this_property": ["r²SCAN single point with band energies, 3 runs (4 atoms, 800 k-points): from 11 s (bands at 114 k-points) to 21 s (bands at 320 k-points) on 4 vCPUs (AMD EPYC), summing to 51 s.", "BoltzTraP2, band interpolation and Boltzmann transport, 2 runs (4 atoms, 4 bands): 7 s (301 irreducible k-points) and 8 s (114 irreducible k-points) on 4 vCPUs (AMD EPYC).", "Together these used 4.4 vCPU-minutes."]}}